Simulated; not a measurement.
{"formula": "HfTa5Mn4", "space_group": "P4/mmm", "property": "orbital make-up of the electronic states", "method": {"name": "r²SCAN, with Löwdin's projections of the states", "program": "our DFT code", "known_error": "In our tests on 61 crystals, our DFT code and VASP agreed within 0.05 eV on a centre and 1 point on a share nine times in ten, but another choice of orbitals often changes a share by 10 to 60% of itself, and typically moves a centre by 0.1 eV, or by 0.3 for an early metal's d and 0.7 for a metal's p."}, "notes": ["Our DFT code projects the states on free atoms' orbitals, made orthogonal by Löwdin's method, and our own script averages over energy, so counts and shares are approximate.", "A shell's centre is the mean energy of the middle 80% of its filled states, over all its element's atoms, and its marks are the means around their 10% and 90% points. Its count includes its share of the bonds, so a formally empty shell has one too.", "Energies are from the Fermi level, and states are counted down to −12 eV, or −17 for Hf 5d and Ta 5d. A shell may have gaps between its marks, so its centre is a mean and needn't be a level. Weight in a distant band can pull a mark far out, and the centre too.", "Densities of states are of both spins, and are converged to about 5%, except beside narrow peaks and in dips. Those at the Fermi level are averaged over about 0.1 eV, so beside a steep edge they take in its tail.", "The rest of the states lies in shells that aren't named, such as most elements' outer s, or in no orbital, as between the atoms. Most metals' empty p shells aren't projected on, so their neighbours' counts and shares take in part of that weight.", "These states are calculated without spin–orbit coupling, which would split Hf 5d and Ta 5d."], "values": {"filled_shells": {"Hf 5d": {"electrons_per_atom": 3.2, "centre_eV": -1.74, "lower_mark_eV": -4.0, "upper_mark_eV": -0.4}, "Ta 5d": {"electrons_per_atom": 4.0, "centre_eV": -2.61, "lower_mark_eV": -4.5, "upper_mark_eV": -0.9}, "Mn 3d": {"electrons_per_atom": 6.0, "centre_eV": -1.9, "lower_mark_eV": -3.7, "upper_mark_eV": -0.8}}, "states_at_the_fermi_level_per_eV_per_atom": 0.5, "mean_states_per_eV_per_atom_in_ranges_from_the_fermi_level": {"−1.5 to 0 eV": 1.14, "−0.3 to 0 eV": 0.44, "0 to 0.3 eV": 0.45, "0 to 1.5 eV": 0.93}, "shares_at_the_fermi_level_percent": {"Ta 5d": 44, "Mn 3d": 22, "Hf 5d": 14, "the rest": 20}, "states_at_the_fermi_level_per_eV_per_atom_of_its_element": {"Hf 5d": 0.69, "Ta 5d": 0.44, "Mn 3d": 0.28}}, "structure": {"cell": {"a": 3.063, "c": 16.25}, "sites": [["Hf", "1a", 0, 0, 0], ["Ta", "1d", 0.5, 0.5, 0.5], ["Ta", "2h", 0.5, 0.5, 0.1274], ["Ta", "2h", 0.5, 0.5, 0.3134], ["Mn", "2g", 0, 0, 0.2197], ["Mn", "2g", 0, 0, 0.4066]], "relaxed_in": "r²SCAN", "starting_structure": "a calculated one from the Alexandria database"}, "ground_state": {"method": "r²SCAN", "program": "our DFT code", "energy_above_hull_meV_per_atom": 57, "magnetic_order": "none"}, "notes_on_the_results": {"notes": ["Within 1.5 eV of the Fermi level the density of states, per eV and atom and averaged over about 0.1 eV, is highest (2.11) at +1.25 eV. Within 1.5 eV of the Fermi level it is lowest (0.30) at +0.60 eV."]}, "run_times": {"this_property": ["Our DFT code, r²SCAN single point with density of states (10 atoms, 432 k-points, 1,764-point k-mesh for the density of states): 18 s on 16 vCPUs (AMD EPYC)."]}}